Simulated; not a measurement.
{"formula": "C28H28N2O4", "space_group": "P-1", "property": "orbital make-up of the electronic states", "method": {"name": "r²SCAN+rVV10, with Löwdin's projections of the states", "program": "our DFT code", "known_error": "In our tests on 61 crystals, our DFT code and VASP agreed within 0.05 eV on a centre and 1 point on a share nine times in ten, but another choice of orbitals often changes a share by 10 to 60% of itself, and typically moves a centre by 0.1 eV, or by 0.3 for an early metal's d and 0.7 for a metal's p."}, "notes": ["Our DFT code projects the states on free atoms' orbitals, made orthogonal by Löwdin's method, and our own script averages over energy, so counts and shares are approximate.", "A shell's centre is the mean energy of the middle 80% of its filled states, over all its element's atoms, and its marks are the means around their 10% and 90% points. Its count includes its share of the bonds, so a formally empty shell has one too.", "Energies are from the valence-band top, and states are counted down to −12 eV. A shell may have gaps between its marks, so its centre is a mean and needn't be a level. Weight in a distant band can pull a mark far out, and the centre too.", "The shares of the highest filled and the lowest empty state are means over any states that are degenerate with them. Those within 0.3 eV can differ, since a flatter band nearby can outweigh that state.", "The rest of the states lies in shells that aren't named, such as most elements' outer s, or in no orbital, as between the atoms.", "The remaining notes are on the crystal's structure and ground state.", "In a crystal of molecules, the gap in r²SCAN+rVV10 was typically 35 to 45% narrower than by G₀W₀ in our tests."], "caution": "Some of these results are doubtful; see the notes after them.", "values": {"filled_shells": {"C 2p": {"electrons_per_atom": 2.8, "centre_eV": -5.29, "lower_mark_eV": -9.5, "upper_mark_eV": -1.7}, "H 1s": {"electrons_per_atom": 0.7, "centre_eV": -5.97, "lower_mark_eV": -10.1, "upper_mark_eV": -3.3}, "O 2p": {"electrons_per_atom": 4.4, "centre_eV": -5.11, "lower_mark_eV": -9.4, "upper_mark_eV": -1.3}, "N 2p": {"electrons_per_atom": 3.2, "centre_eV": -4.68, "lower_mark_eV": -8.9, "upper_mark_eV": -1.1}}, "shares_within_0.3_eV_of_the_valence_band_top_percent": {"C 2p": 68, "O 2p": 20, "N 2p": 10, "H 1s": 1, "the rest": 1}, "shares_within_0.3_eV_of_the_conduction_band_bottom_percent": {"C 2p": 75, "N 2p": 12, "O 2p": 7, "H 1s": 2, "the rest": 4}, "shares_of_the_highest_filled_state_percent": {"C 2p": 71, "O 2p": 15, "N 2p": 10, "H 1s": 2, "the rest": 1}, "shares_of_the_lowest_empty_state_percent": {"C 2p": 74, "N 2p": 14, "O 2p": 6, "H 1s": 2, "the rest": 4}}, "structure": {"cell": {"a": 6.847, "b": 8.317, "c": 10.509, "alpha": 107.76, "beta": 106.96, "gamma": 91.17}, "sites": [["C", "2i", 0.006, 0.3748, 0.2696], ["C", "2i", 0.009, 0.9209, 0.1545], ["C", "2i", 0.0648, 0.5717, 0.8494], ["C", "2i", 0.0714, 0.7485, 0.5633], ["C", "2i", 0.0835, 0.0361, 0.9784], ["C", "2i", 0.1397, 0.2624, 0.5064], ["C", "2i", 0.1407, 0.6988, 0.6858], ["C", "2i", 0.2158, 0.209, 0.6304], ["C", "2i", 0.2175, 0.3889, 0.3434], ["C", "2i", 0.2705, 0.5944, 0.9235], ["C", "2i", 0.2814, 0.3311, 0.4557], ["C", "2i", 0.3509, 0.7228, 0.7646], ["C", "2i", 0.4144, 0.6727, 0.882], ["C", "2i", 0.4408, 0.2024, 0.6918], ["H", "2i", 0.0474, 0.4876, 0.1187], ["H", "2i", 0.1051, 0.0311, 0.2391], ["H", "2i", 0.1025, 0.8158, 0.1369], ["H", "2i", 0.1688, 0.1504, 0.0634], ["H", "2i", 0.1385, 0.8288, 0.4305], ["H", "2i", 0.1932, 0.9445, 0.9609], ["H", "2i", 0.3287, 0.4435, 0.3083], ["H", "2i", 0.3233, 0.5534, 1.0151], ["H", "2i", 0.4448, 0.3387, 0.5076], ["H", "2i", 0.4605, 0.7834, 0.7321], ["H", "2i", 0.4677, 0.1382, 0.7702], ["H", "2i", 0.4249, 0.3037, 0.0548], ["H", "2i", 0.5045, 0.1359, 0.609], ["H", "2i", 0.5223, 0.3312, 0.7413], ["O", "2i", 0.1581, 0.1289, 0.804], ["O", "2i", 0.215, 0.8068, 0.52], ["N", "2i", 0.0791, 0.1706, 0.6827]], "relaxed_in": "r²SCAN+rVV10", "starting_structure": "a measured one from the Crystallography Open Database"}, "ground_state": {"method": "r²SCAN+rVV10", "program": "our DFT code", "energy_above_hull_meV_per_atom": 210, "magnetic_order": "none"}, "notes_on_the_results": {"notes": ["What a shell has below the lowest energy that is counted, as in the 2s bands of N, O and F, is left out, so its count can be short. That limit may run through a band here, so the marks and centres of H 1s may depend on it.", "The remaining notes are on the crystal's structure and ground state.", "Its volume ends 8% smaller than in the measured structure from which it began. The calculation leaves out thermal and zero-point expansion."]}, "run_times": {"this_property": ["Our DFT code, r²SCAN+rVV10 single point with density of states (62 atoms, 48 k-points, 378-point k-mesh for the density of states): 2.2 min on 16 vCPUs (AMD EPYC)."]}}